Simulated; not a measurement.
{"formula": "Cu2BeSiS4", "space_group": "I-42m", "property": "relaxed structure and formation energy", "method": {"name": "r²SCAN", "program": "dft", "known_error": "On compounds other than oxides and halides in our tests, it missed measured formation enthalpies by 0.06 eV per atom and volumes by 1.6% on average. Its competing phases and elements may have used one too. Put on one zero, their energies agreed within 0.13 meV per atom in nine of ten, but about one magnetic run in fifty ended in another state."}, "notes": ["A learned potential took the relaxation's first steps, and DFT finished it. No distortion of lower symmetry was looked for, except any that an order of spins or orbitals brings, so the crystal may be unstable against one.", "The hull is built from a list of measured and predicted phases of these elements, in the same method. Most of those were relaxed by a learned potential and then loosely by DFT, which in a few left the potential's cell as it was.", "In our tests the cohesive energies of 22 transition metals missed by 0.4 eV per atom on average, and a compound carries its elements' errors in proportion.", "The formation energy is relative to fcc Cu, hcp Be, diamond Si and orthorhombic S₈.", "r²SCAN puts Cu's and Ag's filled d levels too high, so such a compound's gap is typically 0.6 to 1.1 eV too narrow, and can close."], "values": {"formation_energy_eV_per_atom": -0.702, "energy_above_hull_meV_per_atom": 35, "cohesive_energy_eV_per_atom": 4.21, "band_gap_eV": 1.85, "gap_is_direct": false, "least_direct_gap_eV": 2.0, "density_g_per_cm3": 3.66, "volume_Å3_per_atom": 16.59, "magnetic_order": "none", "dimensions_of_bonding": 3, "is_polar": false, "nearest_neighbours_Å": {"Be–S": 2.15, "Si–S": 2.16, "Cu–S": 2.27}, "neighbours": {"Cu": "4 S at 2.27 Å [CuS₄ tetrahedron, angles 102 to 113°]", "Be": "4 S at 2.15 Å [BeS₄ tetrahedron]", "Si": "4 S at 2.16 Å [SiS₄ tetrahedron]", "S": "1 Be at 2.15 Å, 1 Si at 2.16 Å and 2 Cu at 2.27 Å"}, "shortest_distances_of_other_pairs_Å": {"Cu–Cu": 3.54, "Be–Si": 3.54, "Cu–Be": 3.64, "Cu–Si": 3.64}, "lowest_mixture_of_other_formulas": [{"formula": "Cu5Si2S7", "space_group": "C2", "share_of_atoms": 0.636, "formation_energy_eV_per_atom": -0.55, "structure_is_by_analogy": true}, {"formula": "BeS", "space_group": "F-43m", "share_of_atoms": 0.25, "formation_energy_eV_per_atom": -1.222, "structure_is_from": "the Materials Project"}, {"formula": "SiS2", "space_group": "Ibam", "share_of_atoms": 0.085, "formation_energy_eV_per_atom": -0.759, "structure_is_from": "the Materials Project"}, {"formula": "Cu4Si", "space_group": "P2_13", "share_of_atoms": 0.028, "formation_energy_eV_per_atom": -0.081, "structure_is_from": "our own calculations"}], "energy_above_that_mixture_meV_per_atom": 20}, "structure": {"cell": {"a": 5.005, "c": 10.596}, "sites": [["Cu", "4d", 0, 0.5, 0.25], ["Be", "2a", 0, 0, 0], ["Si", "2b", 0, 0, 0.5], ["S", "8i", 0.2493, 0.2493, 0.1158]], "relaxed_in": "r²SCAN", "before_relaxation": {"source": "a calculated one, made by putting other elements into a structure from the Materials Project or the Crystallography Open Database and relaxing it with the learned potential PET-OMat", "space_group": "I-42m", "cell": {"a": 5.03, "c": 10.695}, "sites": [["Cu", "4d", 0, 0.5, 0.25], ["Be", "2a", 0, 0, 0], ["Si", "2b", 0, 0, 0.5], ["S", "8i", 0.2485, 0.2485, 0.1158]]}}, "notes_on_the_results": {"notes": ["Through its 4 S, Cu shares corners with 4 Cu (Cu–S–Cu 102°), 4 Be and 4 Si. Through its 4 S, Be shares corners with 8 Cu and 4 Si. Through its 4 S, Si shares corners with 8 Cu and 4 Be.", "The crystal lies 35 meV per atom above another structure of this formula, one from our own calculations in space group I-4. That structure has a formation energy of −0.737 eV per atom and 16.6 Å³ per atom, and is listed with 8 atoms in its primitive cell. On its own mesh of k-points, that structure's gap is 2.2 eV in r²SCAN.", "The Cu₅Si₂S₇ in the mixture lies 8 meV per atom below a measured form, which is in space group Cc (COD 2107232).", "No moments survive from a start with parallel spins.", "The band gap is indirect, from Γ to the zone-boundary point k = (0, 0, 1). The least direct gap lies at Γ. Here k is in the reciprocal axes of the conventional cell."]}, "run_times": {"relaxation_and_ground_state": ["The learned potential PET-MAD, first guess at the structure, which DFT may not use (8 atoms): 10 s on 4 vCPUs (AMD EPYC).", "r²SCAN single point, 2 runs (8 atoms): 8 s (75 k-points, spin-polarised) and 9 s (288 k-points) on 4 vCPUs.", "r²SCAN relaxation (8 atoms, 75 k-points, 5 steps): 8 s on 4 vCPUs (AMD EPYC).", "r²SCAN single point with band energies, 4 runs (8 atoms, 75 k-points): from 5 s (bands at 5 k-points) to 11 s (bands at 55 k-points) on 4 vCPUs, summing to 30 s.", "Together these used 4.3 vCPU-minutes."]}}